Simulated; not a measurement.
{"formula": "LiRuBr6", "space_group": "C2/m", "property": "magnetic ground state among collinear orders", "method": {"name": "r²SCAN+rVV10", "program": "dft", "known_error": "On insulators without a U in our tests, it told rightly whether a magnet has a net moment or is an antiferromagnet in 124 of 135, missed measured ordered moments by 0.4 μB on average, and gave an order to 9 of 22 that really have none. Its competing phases and elements may have used any of our builds. Put on one zero, their energies agreed within 0.13 meV per atom in nine of ten, but about one magnetic run in fifty ended in another state."}, "notes": ["The moments are spins alone, and a site's is that within a sphere whose radius is about 0.4 of its atom's shortest bond. That holds only a third to three quarters of a 4d or 5d ion's spin.", "A label such as Br1 counts that element's sites, in the structure's order.", "Without a U, the gap in r²SCAN+rVV10 of a compound with moments on an open d shell can be several times too narrow."], "caution": "Some of these results are doubtful; see the notes after them.", "structure": {"cell": {"a": 6.527, "b": 10.972, "c": 6.409, "beta": 111.87}, "sites": [["Li", "2a", 0, 0, 0], ["Ru", "2d", 0, 0.5, 0.5], ["Br", "4i", 0.2708, 0, 0.7266], ["Br", "8j", 0.2359, 0.339, 0.7446]], "relaxed_in": "r²SCAN+rVV10", "starting_structure": "a calculated one from the Alexandria database"}, "values": {"magnetic_order": "antiferromagnetic", "kind_of_order_is_decided_in_this_method": true, "net_moment_μB_per_formula_unit": 0.0, "site_moments_μB": {"Ru": [1.71, -1.71], "Br1": [0.12, -0.12], "Br2": [0.05, -0.05]}, "list_of_orders": [{"order": "the ground state's order (spins opposed in all of the Ru–Ru pairs at 6.39 Å and all at 6.44 Å)", "energy_meV_per_magnetic_atom": -38}, {"order": "spins opposed in half of the Ru–Ru pairs at 6.39 Å and all at 6.44 Å", "energy_meV_per_magnetic_atom": -36}, {"order": "spins opposed in half of the Ru–Ru pairs at 6.39 Å and none at 6.44 Å", "energy_meV_per_magnetic_atom": -27}, {"order": "spins opposed in none of the Ru–Ru pairs at 6.39 Å and all at 6.44 Å", "energy_meV_per_magnetic_atom": -25}, {"order": "parallel spins", "energy_meV_per_magnetic_atom": 0}]}, "ground_state": {"method": "r²SCAN+rVV10", "program": "dft", "energy_above_hull_meV_per_atom": 43}, "notes_on_the_results": {"notes": ["By their coarse meshes of k-points, the list's energies can be several meV off.", "Spins are opposed in all of the Ru–Ru pairs at 6.38 Å and in all at 6.41 Å. With its spins parallel, the net moment is 3.00 μB per formula unit, which counts the spin outside the spheres too.", "This is the lowest state found from 11 collinear starts. The list's distances and energies, per Ru, are from rougher runs with fewer k-points, on the structure relaxed from parallel spins. With the two compared states relaxed and with the full k-points, this state lies 37 meV per Ru below parallel spins. The list leaves out further states, from −11.9 up. In the list, the state at 0 is a metal.", "The ground state leaves out spin–orbit coupling, which is strong on Ru, and can change or remove the moments, and with them the order and any gap."]}}